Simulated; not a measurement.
{"material": "a (001) superlattice of anatase TiO₂ and HfO₂, with 1 and 1 planes of cations in turn, stress-free", "wanted": "its permittivity, soft modes and gap, as a capacitor's dielectric", "series": ["a (001) superlattice of anatase TiO₂ and another oxide, with 1 and 1 planes of cations in turn, stress-free: that oxide changes", "a (hkl) superlattice of anatase TiO₂ and HfO₂, with 1 and 1 planes of cations in turn, stress-free: the layers' plane changes", "a (001) superlattice of anatase TiO₂ and HfO₂, stress-free: the number of planes of each changes"], "method": "Plane-wave PAW DFT in VASP 6.6.1 (a patched build, r10), at 0 K and without spin, in a neutral periodic cell, Ti₂Hf₂O₈. It has a cutoff of 600 eV, mostly the GW potentials, a correction for Pulay stress, and 16 k-points, moved a quarter of a step off Γ. The learned potential PET-MAD searched for distortions from 34 shaken starts, and PBEsol relaxed its lowest minimum. Each functional relaxed the atoms and the lattice itself, and went on downhill wherever a vibration at Γ was unstable, alone or with a strain, whose stiffness was taken from the learned potential. So only distortions with this cell's period were tried. Force constants are by central differences: along all 33 directions in PBEsol, and along the soft and polar ones (8 in r²SCAN+rVV10 and 9 in the LDA) in the others, with PBEsol's between the rest. Optical permittivities and Born charges are by perturbation theory, which VASP doesn't have for meta-GGAs. So each permittivity that is labelled r²SCAN+rVV10 has that functional's structure and forces, but PBEsol's optical part and Born charges on that structure. For fields of 1 MV/cm, the atoms are relaxed at fixed strain under the field's forces on their zero-field Born charges, with the symmetry that the field leaves. Gaps are on a finer mesh through Γ. A hybrid's is for the r²SCAN+rVV10 structure, as PBEsol's gap there plus the hybrid's change from it on a coarse mesh. The dielectric-dependent hybrid is PBE0 with its share of exact exchange set to 1 over PBEsol's mean optical permittivity there.", "definitions": "Permittivities are relative and at fixed strain, for one domain with classical ions at 0 K, and have no part from moving walls, hopping defects or carriers. a, b and c are the conventional axes of the ideal anatase structure, as this cell deforms them. Where it shears them, values along a, b and c are along the three perpendicular directions that lie nearest to them. A mean is a third of the trace. A numerical range is for every force constant being 0.1 eV/Å² stiffer or softer, and a permittivity is given as over a value where a direction that carries a dipole is too flat to resolve. The permittivity between two fields is the change in electric displacement over the change in field, each applied to the relaxed cell. An axis's soft mode is the lowest transverse vibration that gives at least a tenth of the ions' permittivity along it, or else the one that gives most. Where several give about a tenth, a slight change in the forces can change which that is. A negative frequency is an imaginary one. A polar distortion is one that allows a polarisation which the ions on their ideal sites wouldn't, and may be only a dopant's off-centring. Shifts are from the nearest ideal sites, less the anions' mean shift. Their polarisation has no part from the electrons, and includes that of the atoms that move around a dopant or vacancy, which isn't ferroelectricity. Space groups hold within 0.012 Å, and coordinations are Hoppe's effective ones. A cell's framework is the bonds of the cations on Ti's sites, up to 1.3 times each one's mean length. The cell counts as its phase while it keeps most of the ideal framework's bonds, gains few others, and keeps roughly its shape, so it may be tilted, distorted, or rebuilt around a dopant.", "known_errors": ["Against measurements, where the first method is judged by marks that were set beforehand. In these checks alone, a cell with any polar distortion counts as having a 1/ε of 0, since none of the measured crystals is ferroelectric.", "1/ε of rutile, anatase, SnO₂ and GeO₂ at room temperature, in r²SCAN+rVV10, PBEsol and the LDA: 7 values are off by a mean 27%, 31% and 21%, or with signs −23%, −31% and −19% (mark 20%). That misses.", "1/ε of rutile, titanates and BaZrO₃ under 50 K, in r²SCAN+rVV10, PBEsol and the LDA: 6 values are off by a mean 32%, 49% and 31%, or with signs −27%, −49% and −2.7% (mark 20%). That misses.", "1/ε between undoped oxides or their axes, in r²SCAN+rVV10, PBEsol and the LDA: 20 changes are off by 23%, 24% and 26% of their mean size (mark 50%); the sign is right in 20, 20 and 20 of 20 (mark 80%). That passes. Scored again afterwards, with each polar cell's own permittivity: 20 changes are off by 24%, 26% and 26% of their mean size; the sign is right in 20, 19 and 20 of 20.", "SrTiO₃'s permittivity between ±1 MV/cm at room temperature, from a fit that is probably extrapolated, and which of two directions in rutile a field lowers more, in r²SCAN+rVV10, PBEsol and the LDA: 1 value is off by 39%, 54% and 17%, or with signs 39%, 54% and 17% (mark 30%); the sign is right in 1, 1 and 1 of 1 (mark 100%). That misses.", "Undoped oxides' soft modes at room temperature, in r²SCAN+rVV10, PBEsol and the LDA: 11 values are off by a mean 17%, 27% and 15%, or with signs −14%, −27% and −9% (mark 15%). That misses.", "Undoped oxides' lattice constants at room temperature, in r²SCAN+rVV10, PBEsol and the LDA: 12 values are off by a mean 0.2%, 0.3% and 1.2%, or with signs −0.2%, −0.3% and −1.2% (mark 0.5%). That passes.", "Undoped oxides' optical permittivity, which for the first method is PBEsol's on its structure, in r²SCAN+rVV10, PBEsol and the LDA: 7 values are off by a mean 15%, 16% and 15%, or with signs 15%, 16% and 15% (mark 10%). That misses.", "Undoped oxides' gaps, mostly optical ones, in HSE06, the dielectric-dependent hybrid, r²SCAN+rVV10, PBEsol and the LDA: 18 values are off by a mean 8%, 6%, 29%, 42% and 40%, or with signs −2.6%, 3.0%, −29%, −42% and −40% (mark 10%); 11 changes are off by 38%, 20%, 38%, 48% and 43% of their mean size (mark 50%); the sign is right in 10, 11, 10, 9 and 10 of 11 (mark 80%). That passes.", "No superlattice has a check against measurements.", "A ferroelectric cell's permittivity is that of one frozen domain. So a dopant or strain that makes it more polar can lower it here, and yet raise it at room temperature, by bringing the Curie point nearer. No such permittivity has a check against measurements.", "A finer k-mesh moved a soft mode's force constant by up to 0.1 eV/Å² in rutile, anatase and SrTiO₃, which is about 3% of a permittivity of 100, and 30% of one of 1,000. Equivalent axes can differ by as much. Four cases were repeated whole on finer meshes, which moved their gaps by under 1%.", "In the first 63 repeats in Quantum ESPRESSO, with other potentials, PBEsol's 1/ε differed by a median 3%. Soft crystals differed more: KTaO₃'s permittivity was about 330 here and 2,500 there, and BaO's 109 and 75.", "The learned potential slightly favours polar forms. Of the first 135 cells that were searched again from another seed, two ended lower, by 1 and 4 meV per formula unit. "], "doubts": ["Some of these results are doubtful; see the notes after them."], "static_permittivity_normal_to_the_layers": {"r²SCAN+rVV10": 22.8, "PBEsol": 23.6, "LDA": 21.9}, "static_permittivity_along_a_b_c": {"r²SCAN+rVV10": [51.5, 51.5, 23.1], "PBEsol": [44.3, 44.3, 23.8], "LDA": [61.6, 61.6, 22.2]}, "mean_static_permittivity": {"r²SCAN+rVV10": 42.0, "PBEsol": 37.5, "LDA": 48.5}, "principal_static_permittivities": {"r²SCAN+rVV10": [13.9, 27.9, 84.3], "PBEsol": [13.9, 24.5, 74.0], "LDA": [14.2, 34.8, 96.4]}, "optical_permittivity_along_a_b_c": {"PBEsol on the r²SCAN+rVV10 structure": [5.29, 5.29, 4.89], "PBEsol": [5.22, 5.22, 4.88], "LDA": [5.39, 5.39, 4.93]}, "normal to the layers": {"static_permittivity's_numerical_range": {"r²SCAN+rVV10": [22.3, 23.3], "PBEsol": [23.2, 24.1], "LDA": [21.4, 22.4]}, "permittivity_between_fields_of_±1_MV_per_cm": {"r²SCAN+rVV10": 22.9, "PBEsol": 23.6, "LDA": 22.2}, "polarisation_gained_in_each_field_uC_per_cm2": {"r²SCAN+rVV10": [1.94, 1.94], "PBEsol": [2.0, 2.0], "LDA": [1.88, 1.88]}, "energy_stored_in_each_field_J_per_cm3": {"r²SCAN+rVV10": [0.97, 0.97], "PBEsol": [1.0, 1.0], "LDA": [0.94, 0.94]}}, "soft_mode_along_a_b_c_per_cm": {"r²SCAN+rVV10": [97, 97, 97], "PBEsol": [101, 101, 101], "LDA": [90, 90, 90]}, "its_share_of_the_ions'_permittivity": {"r²SCAN+rVV10": [0.53, 0.53, 0.41], "PBEsol": [0.48, 0.48, 0.39], "LDA": [0.55, 0.55, 0.38]}, "the_cell's_lowest_and_highest_optical_vibration_per_cm": {"PBEsol": [93, 848]}, "gap_eV": {"r²SCAN+rVV10": 2.89, "PBEsol": 2.56, "LDA": 2.44, "HSE06": 4.07, "dielectric-dependent hybrid": 4.29}, "dielectric-dependent_hybrid's_share_of_exact_exchange": 0.194, "space_group": {"r²SCAN+rVV10": "C2, with a polar distortion", "PBEsol": "C2, with a polar distortion", "LDA": "C2, with a polar distortion"}, "a_b_c_A": {"r²SCAN+rVV10": [3.902, 3.902, 9.985], "PBEsol": [3.903, 3.903, 10.003], "LDA": [3.866, 3.866, 9.951]}, "angles_deg": {"r²SCAN+rVV10": [90.5, 89.5, 89.9], "PBEsol": [90.4, 89.6, 89.9], "LDA": [90.5, 89.5, 89.9]}, "volume_per_formula_unit_A3": {"r²SCAN+rVV10": 38.0, "PBEsol": 38.09, "LDA": 37.17}, "mean_polar_shift_of_Ti_along_a_b_c_A": {"r²SCAN+rVV10": [-0.098, -0.098, 0.0], "PBEsol": [-0.107, -0.107, 0.0], "LDA": [-0.086, -0.086, 0.0]}, "polarisation_of_the_ions'_shifts_by_formal_charges_uC_per_cm2": {"r²SCAN+rVV10": 9.9, "PBEsol": 11.0, "LDA": 8.7}, "what_explains_them_in_r²SCAN+rVV10": {"by_element": {"Hf": {"mean_bond_A": 2.053, "shortest_bond_A": 2.023, "coordination": 5.9, "largest_shift_A": 0.02, "mean_PBEsol_born_charge_along_a_b_c_e": [5.12, 5.12, 5.31]}, "Ti": {"mean_bond_A": 1.957, "shortest_bond_A": 1.883, "coordination": 5.6, "largest_shift_A": 0.14, "mean_PBEsol_born_charge_along_a_b_c_e": [6.2, 6.2, 5.14]}, "O": {"largest_shift_A": 0.12, "mean_PBEsol_born_charge_along_a_b_c_e": [-2.83, -2.83, -2.61]}}, "framework's_bonds": {"ideal": 24, "lost": 0, "new": 0}, "valence_edge": {"over_the_mean_potential_at_the_oxygen_cores_eV": 122.25, "elements'_shares": {"O": 0.97}}, "conduction_edge": {"over_the_mean_potential_at_the_oxygen_cores_eV": 125.14, "elements'_shares": {"Ti": 0.92, "O": 0.05}}}, "changes": {"from": "anatase TiO₂, stress-free", "1000 over the mean static permittivity": {"r²SCAN+rVV10": 2.8, "PBEsol": 7.4, "LDA": -1.8, "methods_agree_on_the_sign": "no"}, "the gap, in eV": {"r²SCAN+rVV10": 0.34, "PBEsol": 0.42, "LDA": 0.33, "HSE06": 0.38, "dielectric-dependent hybrid": 0.79, "methods_agree_on_the_sign": "yes"}}, "r²SCAN+rVV10_structure": {"cell_A": [[3.905, 3.905, 0.0], [3.899, -3.898, 0.032], [-1.973, -1.932, -4.992]], "fractional_positions": {"Hf": "0.0073 0.7500 0.5000; 0.5073 0.2500 0.5000", "Ti": "0.9786 0.0000 0.0000; 0.4786 0.5000 0.0000", "O": "0.3086 0.4987 0.6073; 0.2165 0.7464 0.9286; 0.8086 0.9987 0.6073; 0.2879 0.2536 0.0714; 0.7165 0.2464 0.9286; 0.2012 0.0013 0.3927; 0.7879 0.7536 0.0714; 0.7012 0.5013 0.3927"}}, "notes_on_the_results": {"doubts": ["In r²SCAN+rVV10, PBEsol and the LDA the cell is polar, so its permittivity may be a frozen ferroelectric's, and far from that at room temperature."]}, "run_times": ["a search with the learned potential PET-MAD (12 atoms): 63 s on 16 vCPUs (Intel Xeon).", "PBEsol relaxation in VASP, 2 runs (12 atoms): 78 to 81 s each on 16 vCPUs (AMD EPYC, Intel Xeon).", "PBEsol forces on displaced atoms in VASP (12 atoms): 502 s on 16 vCPUs (Intel Xeon).", "r²SCAN+rVV10 relaxation in VASP (12 atoms): 366 s on 16 vCPUs (AMD EPYC).", "PBEsol permittivity and Born charges by perturbation theory in VASP, 2 runs (12 atoms): 149 to 205 s each on 16 vCPUs (AMD EPYC, Intel Xeon).", "r²SCAN+rVV10 forces on displaced atoms in VASP (12 atoms): 608 s on 16 vCPUs (Intel Xeon).", "r²SCAN+rVV10 relaxation under constant forces in VASP (12 atoms): 438 s on 16 vCPUs (Intel Xeon).", "r²SCAN+rVV10 levels on a fine mesh in VASP (12 atoms): 155 s on 16 vCPUs (AMD EPYC).", "PBEsol relaxation under constant forces in VASP (12 atoms): 52 s on 16 vCPUs (Intel Xeon).", "PBEsol levels on a fine mesh in VASP, 2 runs (12 atoms): 67 to 90 s each on 16 vCPUs (AMD EPYC).", "LDA relaxation in VASP (12 atoms): 128 s on 16 vCPUs (AMD EPYC).", "LDA forces on displaced atoms in VASP, 2 runs (12 atoms): 80 to 144 s each on 16 vCPUs (AMD EPYC, Intel Xeon).", "LDA permittivity and Born charges by perturbation theory in VASP (12 atoms): 174 s on 16 vCPUs (AMD EPYC).", "LDA relaxation under constant forces in VASP (12 atoms): 106 s on 16 vCPUs (AMD EPYC).", "LDA levels on a fine mesh in VASP (12 atoms): 81 s on 16 vCPUs (AMD EPYC).", "HSE06 single point in VASP (12 atoms): 568 s on 32 vCPUs (AMD EPYC).", "dielectric-dependent hybrid single point in VASP (12 atoms): 518 s on 32 vCPUs (AMD EPYC)."]}